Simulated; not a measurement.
{"formula": "Sc2RhPt9", "space_group": "P4/mmm", "property": "magnetic moments under pressure", "method": {"name": "r²SCAN, from cells of slightly less and more volume with the shape and atoms relaxed, at 0 K", "program": "dft", "known_error": "In our tests of r²SCAN on three strongly magnetic metals, the net moment's fall with pressure was within 12% of the measured one in two of them, but three times too small in YFe₂, and in 29 crystals whose d ln m/d ln V was 1 or more, another meta-GGA found no magnetic order in half, and typically differed by a factor of two in the rest."}, "notes": ["The values leave out spin–orbit coupling.", "The remaining notes are on the crystal's structure and ground state.", "The magnetic orders were compared without spin–orbit coupling, which is strong on Rh, and can change which is lowest.", "r²SCAN can give a metal moments that are too large, or that the real one lacks, and can choose the wrong order."], "structure": {"cell": {"a": 3.953, "c": 11.93}, "sites": [["Sc", "2g", 0, 0, 0.3327], ["Rh", "1a", 0, 0, 0], ["Pt", "1c", 0.5, 0.5, 0], ["Pt", "2e", 0, 0.5, 0.5], ["Pt", "2h", 0.5, 0.5, 0.3322], ["Pt", "4i", 0, 0.5, 0.1641]], "relaxed_in": "r²SCAN", "starting_structure": "a calculated one from the Alexandria database"}, "values": {"log_moment_slope_with_log_volume": 2.55, "hydrostatic_bulk_modulus_GPa": 229}, "ground_state": {"method": "r²SCAN", "program": "dft", "energy_above_hull_meV_per_atom": 28, "magnetic_order": "ferromagnetic"}, "notes_on_the_results": {"notes": ["With 2% less and more volume (steps of 0.02 in ln V), and the shape and atoms relaxed, in the same magnetic order, the pressure changes by +4.82 and −4.34 GPa, which is a bulk modulus of 229 GPa. Each 1% of volume changes a by 0.33% and c by 0.33%.", "The integral of the spin density's size, which is 0.23 μB per atom, changes by −4.86% when squeezed and by +5.34% when stretched, so d ln m/d ln V is 2.55. The net moment changes by −0.105 and +0.116 μB per formula unit."]}, "run_times": {"this_property": ["r²SCAN relaxation in a fixed cell, 7 runs (12 atoms, 486 k-points, spin-polarised): from 10 s to 19 s (both of those: 1 step) on 16 vCPUs (AMD EPYC), summing to 93 s."]}}